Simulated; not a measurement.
{"formula": "RbHg2ZnF8", "space_group": "P-1", "property": "relaxed structure and formation energy", "method": {"name": "r²SCAN", "program": "dft", "known_error": "On oxides and halides in our tests, it missed measured formation enthalpies by 0.07 eV per atom and volumes by 1% on average. Its competing phases and elements may have used any of our builds. Put on one zero, their energies agreed within 0.13 meV per atom in nine of ten, but about one magnetic run in fifty ended in another state."}, "notes": ["The values with spin–orbit coupling rest on a further run, with no atom moved. All the others leave it out.", "The hull is built from a list of measured and predicted phases of these elements, in the same method. Most of those were relaxed by a learned potential and then loosely by DFT, which in a few left the potential's cell as it was.", "The states at the Fermi level are averaged over about 0.1 eV.", "A label such as F1 counts that element's sites, in the structure's order.", "The formation energy is relative to bcc Rb, solid Hg, hcp Zn and F₂ molecules.", "Our list of phases has no other structure of this formula, so none was compared."], "caution": "Some of these results are doubtful; see the notes after them.", "values": {"formation_energy_eV_per_atom": -1.94, "energy_above_hull_meV_per_atom": 73, "cohesive_energy_eV_per_atom": 2.79, "band_gap_eV": 0.0, "states_at_fermi_level_per_eV_per_atom": 0.25, "unenhanced_sommerfeld_coefficient_mJ_per_K2_per_mol_of_atoms": 0.59, "density_g_per_cm3": 6.0, "volume_Å3_per_atom": 16.23, "magnetic_order": "none", "list_of_orders": [{"order": "parallel spins", "energy_meV_per_magnetic_atom": 0}, {"order": "no moments", "energy_meV_per_magnetic_atom": 2.8}], "formation_energy_with_spin_orbit_eV_per_atom": -1.939, "band_gap_with_spin_orbit_eV": 0.0, "states_at_fermi_level_with_spin_orbit_per_eV_per_atom": 0.26, "dimensions_of_bonding": 3, "is_polar": false, "nearest_neighbours_Å": {"Zn–F": 1.91, "Hg–F": 2.06, "Rb–F": 2.69}, "neighbours": {"Rb": "8 F at 2.69 to 3.04 Å", "Hg": "6 F (4 at 2.06 to 2.26 and 2 at 2.66 to 2.71 Å)", "Zn": "6 F (2 at 1.91, 2 at 1.95 and 2 at 2.13 Å) [ZnF₆ octahedron, uneven bonds, angles 86 to 94°]", "F1 and F2": "1 Zn at 1.91 to 1.95 Å, 1 Hg at 2.25 to 2.26 Å (Zn–F–Hg 135 to 147°) and 1 Rb at 2.73 to 2.77 Å", "F3": "2 Hg at 2.09 and 2.66 Å and 1 Zn at 2.13 Å", "F4": "2 Hg at 2.06 and 2.71 Å and 2 Rb at 2.69 and 3.04 Å"}, "shortest_distances_of_other_pairs_Å": {"Hg–Hg": 3.56, "Rb–Zn": 3.79, "Hg–Zn": 3.79, "Rb–Hg": 3.92}, "lowest_mixture_of_other_formulas": [{"formula": "RbHgF4", "space_group": "C2/c", "share_of_atoms": 0.5, "formation_energy_eV_per_atom": -1.924, "structure_is_from": "Alexandria"}, {"formula": "HgF2", "space_group": "Fm-3m", "share_of_atoms": 0.25, "formation_energy_eV_per_atom": -1.614, "structure_is_from": "the Materials Project"}, {"formula": "ZnF2", "space_group": "P4_2/mnm", "share_of_atoms": 0.25, "formation_energy_eV_per_atom": -2.591, "structure_is_from": "the Materials Project"}], "energy_above_that_mixture_meV_per_atom": 73}, "structure": {"cell": {"a": 4.96, "b": 5.211, "c": 7.577, "alpha": 84.4, "beta": 88.97, "gamma": 87.57}, "sites": [["Rb", "1a", 0, 0, 0], ["Hg", "2i", 0.4706, 0.4837, 0.2678], ["Zn", "1b", 0, 0, 0.5], ["F", "2i", 0.1532, 0.7869, 0.3289], ["F", "2i", 0.1538, 0.7735, 0.6966], ["F", "2i", 0.3292, 0.2504, 0.4864], ["F", "2i", 0.4485, 0.2726, 0.9551]], "relaxed_in": "r²SCAN", "before_relaxation": {"source": "a calculated one from the Alexandria database", "space_group": "P-1", "cell": {"a": 5.098, "b": 5.33, "c": 7.717, "alpha": 84.9, "beta": 88.51, "gamma": 86.71}, "sites": [["Rb", "1a", 0, 0, 0], ["Hg", "2i", 0.4761, 0.4868, 0.269], ["Zn", "1b", 0, 0, 0.5], ["F", "2i", 0.1605, 0.7921, 0.3236], ["F", "2i", 0.1646, 0.7827, 0.6969], ["F", "2i", 0.3156, 0.2597, 0.4834], ["F", "2i", 0.423, 0.2815, 0.9543]]}}, "notes_on_the_results": {"notes": ["DFT reaches this structure both by itself and after a learned potential has taken the relaxation's first steps. No distortion of lower symmetry was looked for, except any that an order of spins or orbitals brings, so the crystal may be unstable against one.", "Through its 6 F, Hg shares edges with 2 Hg, and corners with 4 Zn. Through its 6 F, Zn shares corners with 8 Hg. That count leaves out Rb.", "This is the lowest state found from two collinear starts. The list's distances and energies, per Hg or Zn atom, are from rougher runs with fewer k-points, on the structure relaxed from parallel spins. With the two compared states relaxed and with the full k-points, this state lies 4.2 meV per Hg or Zn atom below parallel spins.", "Its Fermi level lies about 0.3 eV below a gap of about 2.5 eV, with 1 hole between them for every 12 atoms.", "By the formula's charges, there are holes on its Hg or its anions, which r²SCAN may spread too far. So the real crystal may have moments or a gap, as most other salts with such holes do in our calculations."]}, "run_times": {"relaxation_and_ground_state": ["The learned potential PET-MAD, first guess at the structure, which DFT may not use (12 atoms): 15 s on 4 vCPUs (AMD EPYC).", "r²SCAN single point, 2 runs (12 atoms, 60 k-points, spin-polarised): 25 to 35 s each on 4 vCPUs (Intel Xeon).", "r²SCAN single point, 9 runs (12 atoms): from 6 s (150 k-points, light settings) to 40 s (480 k-points, spin-polarised) on 16 vCPUs (Intel Xeon), summing to 2.7 min.", "r²SCAN relaxation, 5 runs (12 atoms): from 19 s (80 k-points, spin-polarised, 7 steps) to 80 s (216 k-points, spin-polarised, 8 steps) on 16 vCPUs (Intel Xeon), summing to 3.0 min.", "r²SCAN single point with band energies (12 atoms, 224 k-points, bands at 588 k-points): 31 s on 16 vCPUs (Intel Xeon).", "r²SCAN single point with density of states (12 atoms, 96 k-points, 768-point k-mesh for the density of states): 22 s on 16 vCPUs (Intel Xeon).", "r²SCAN+SOC single point with density of states (12 atoms, 96 k-points, 768-point k-mesh for the density of states): 86 s on 16 vCPUs (Intel Xeon).", "Together these used 2.2 vCPU-hours."]}}